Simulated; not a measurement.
{"formula": "Sb2Se3", "space_group": "Pnma", "property": "point defect", "of": {"defect": "O on Se's site", "site": ["Se", "4c", 0.2104, 0.25, 0.306]}, "method": {"name": "HSE06 supercell at one k-point, with the atoms relaxed from where r²SCAN+rVV10 left them after a search in PBEsol, and corrected for its size, with r²SCAN+rVV10's changes of energy in a larger supercell of 120 atoms", "program": "VASP 6.6.1, with our DFT code for the band gap and the permittivities, and pydefect 0.10.1 for the correction", "known_error": "This sort of defect wasn't checked systematically, but donors' levels deeper than 0.1 eV were 0.3 eV from measured ones on average, and anion vacancies' 0.5 eV; those tests had no larger supercell and no relaxation in the hybrid."}, "notes": ["An electron that might trap itself beside it wasn't sought. Only the nearest neighbours are listed, so longer bonds may be left out. An element's sites are numbered in the order in which the structure lists them.", "The remaining notes are on the crystal's structure and ground state.", "Without spin–orbit coupling, a narrow gap in r²SCAN+rVV10 of a compound of Sb, Te, Hg or Tl can be too wide as well as too narrow."], "values": {"host_band_gap_eV": 1.45, "stable_charges": null, "transition_levels": [{"charges": "0/-2", "above_valence_band_eV": null, "below_conduction_band_eV": null}]}, "structure": {"cell": {"a": 12.011, "b": 3.989, "c": 11.603}, "sites": [["Sb", "4c", 0.0302, 0.25, 0.1709], ["Sb", "4c", 0.3552, 0.25, 0.9615], ["Se", "4c", 0.0531, 0.25, 0.6287], ["Se", "4c", 0.2104, 0.25, 0.306], ["Se", "4c", 0.3721, 0.25, 0.5542]], "relaxed_in": "r²SCAN+rVV10", "starting_structure": "a measured one from the Crystallography Open Database"}, "ground_state": {"method": "r²SCAN+rVV10", "program": "our DFT code", "energy_above_hull_meV_per_atom": 0, "magnetic_order": "none"}, "notes_on_the_results": {"notes": ["Charges from +2 to −2 were calculated, in a supercell of 60 atoms whose images lie 11.6 Å apart. There, at one mean-value k-point, away from Γ, VASP relaxed 70 defect structures with PBEsol, and then, with r²SCAN+rVV10, the best at each charge that the defect held. A relaxation stops, often at its first step in the second functional, once it is predicted to gain under 4 meV more in the first or 8 meV in the second, and that gain is counted. One that runs out of steps may have up to 50 meV left. The size correction (after Kumagai and Oba) uses a static permittivity of 13 to 111 by axis. Each of three sites of Se had its own search through the charges. The numbers here are for the site Se2, on which the defect costs least in r²SCAN+rVV10, to within 0.1 eV, in mid-gap.", "VASP then relaxed the perfect cell and three of the defect's structures in HSE06, on the same lattice but without dispersion forces. The perfect cell's atoms moved by up to 0.04 Å, which gained 0.24 eV, and the defect's structures were given the same moves beforehand. The valence-band top is the perfect cell's highest level, moved by r²SCAN's step from its k-point to the true top. The gap of 1.45 eV is HSE06's by our DFT code on r²SCAN's structure, plus the 0.04 eV by which relaxing widened it at the cell's k-point. These values leave out spin–orbit coupling, which narrows the ground state's gap by 0.08 eV.", "With r²SCAN+rVV10, VASP also relaxed the states that are stable or nearly so in a larger supercell, of 120 atoms whose images lie 16.7 Å apart, and corrected them likewise. That changed their energies by 0.00 eV at 0 and −0.10 eV at −2. HSE06 wasn't run in that cell, and its energies at those charges are given the same changes.", "As the Fermi level rises through the gap, the defect's charge seems to go from 0 to −2. (0/−2) isn't settled: at a charge of −1, its hole might trap itself in so polar a crystal, and no distortion that would trap it was calculated. Whatever that state's energy, the charges 0 and −2 cross 1.34 eV above the valence-band top and 0.10 eV below the conduction-band bottom. The charge of 0 may not be stable at all, since the state at a charge of −1 may lie lower. No positive state was found to be stable in the gap (though the crossing (+2/0) lies only 0.06 eV inside the valence band).", "Counting from the valence-band top, the study from r²SCAN+rVV10's energies, in HSE06's gap of 1.41 eV on r²SCAN's structure, has (0/−2) unsettled at 1.28 eV.", "At a charge of 0, it has 3 Sb at 2.07 to 2.28 Å, where Se had 3 Sb at 2.63 to 2.79 Å, and lies 0.8 Å off the site. At a charge of −2, it has 2 Sb at 1.99 Å, where Se had 3 Sb at 2.63 to 2.79 Å (of which 1 Sb is now 3.89 Å away), and lies 0.8 Å off the site, and one Sb atom has moved 1.3 Å away from the defect's site.", "At a charge of +2 it can rearrange, but the best such structure that was found misses being stable by 0.11 eV where it comes nearest: it has 1 Se at 1.85 Å and 2 Sb at 2.25 to 2.33 Å, where Se had 3 Sb at 2.63 to 2.79 Å (of which 1 Sb is now 4.54 Å away), and lies 1.5 Å off the site.", "The defect's own relaxation in HSE06 gained 0.08 eV at +2, 0.01 eV at 0 and 0.14 eV at −2.", "The levels on the other sites are only for information, and are from r²SCAN+rVV10's energies in the first supercell, counted from HSE06's valence-band top. On Se3 it costs 0.01 eV more in mid-gap, and has (0/−2) at 1.11 eV. On Se1 it costs 0.04 eV more in mid-gap, and has (0/−2) unsettled at 1.12 eV. So a lower state on another site may have been missed."]}, "run_times": {"this_property": ["Our DFT code, r²SCAN single point (20 atoms, 20 k-points): 16 s on 4 vCPUs (AMD EPYC).", "Our DFT code, r²SCAN single point (20 atoms, 84 k-points): 13 s on 16 vCPUs (AMD EPYC).", "Our DFT code, r²SCAN single point with band energies, 3 runs (20 atoms, 20 k-points): from 10 s (bands at 41 k-points) to 18 s (bands at 59 k-points) on 16 vCPUs (AMD EPYC), summing to 44 s.", "Our DFT code, r²SCAN single point with band energies (20 atoms, 32 k-points, bands at 4 k-points): 24 s on 4 vCPUs (AMD EPYC).", "Our DFT code, HSE06 single point with band energies (20 atoms, 32 k-points, bands at 4 k-points): 4.3 min on 32 vCPUs (AMD EPYC).", "Our DFT code, r²SCAN DFPT Γ-point phonons, permittivity and Born charges with their ground state (20 atoms, 40 k-points, 240-point k-mesh for the density and further k-points of its own for the field's response): 8.1 min on 16 vCPUs (AMD EPYC).", "Our DFT code, r²SCAN DFPT Γ-point phonons with their ground state (20 atoms, 162 k-points): 3.9 min on 16 vCPUs (AMD EPYC).", "pydefect, finite-size charge corrections, 74 runs: 2 to 3 s each on 4 vCPUs, summing to 3.3 min.", "Its runs, timed or not, include those on the perfect crystal, and the semilocal search for the defect's structures."]}}